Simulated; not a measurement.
{"formula": "MgRh2O4", "space_group": "Fd-3m", "property": "lattice thermal conductivity", "of": {"temperature_K": 600}, "method": {"name": "the phonons' Boltzmann equation with three-phonon, four-phonon and isotope scattering, and wave-like tunnelling between branches, on forces from r²SCAN", "program": "The DFT code, phono3py 4.13 and FourPhonon 1.3, with our own scripts for the force constants", "known_error": "In our test of r²SCAN near 300 K on 44 crystals that are bonded in three dimensions, it lay typically 13% above single crystals' measured values and 50% above polycrystals', and one in ten was off by a factor of 2."}, "notes": ["The crystal is taken as perfectly ordered, and any mixing of its elements on one kind of site, as in a solid solution, would usually lower the conductivity, and greatly if their masses differ widely.", "The conductivity is a mean over directions, for the perfect lattice as it is at 0 K, whether or not that survives to this temperature.", "The force constants were fitted to the forces in 44 randomly displaced supercells, with Born charges found by perturbation theory with r²SCAN.", "The strongest bonds set the cubic forces' share, which says little of a loosely held atom.", "The carriers' medians are weighted by the heat that each mode carries, and that of the free path needn't be the product of the other two. These medians follow whichever modes still carry the heat, so more scattering can raise them.", "Branches are counted from the lowest at each wavevector.", "The phonons' mesh has 729 wavevectors, and a listed mode's share of the heat is that of all its equivalent wavevectors together. The modes nearest Γ also stand for the longer waves that the mesh misses, so their shares, and those of the lowest frequencies, depend on the mesh.", "Tunnelling between branches is in the conductivity, and is left out of the shares of the heat and of the medians.", "The grains' walls are taken to scatter every phonon.", "Wavevectors q are in the reciprocal axes of the conventional cell.", "The remaining notes are on the crystal's structure and ground state.", "In our tests on compounds of Rh, Ir, Pd, Pt or Au with oxygen or a halogen, the gap in r²SCAN was typically 30 to 50% narrower than HSE06's, which may itself be too wide."], "caution": "The crystal's structure or ground state is in some doubt; see the notes after the results.", "structure": {"origin_choice": 2, "cell": {"a": 8.548}, "sites": [["Mg", "8a", 0.125, 0.125, 0.125], ["Rh", "16d", 0.5, 0.5, 0.5], ["O", "32e", 0.26, 0.26, 0.26]], "relaxed_in": "r²SCAN", "starting_structure": "a measured one from the Crystallography Open Database"}, "values": {"conductivity_W_per_m_K": 22, "isotopically_pure_conductivity_W_per_m_K": 22, "conductivity_in_100_nm_grains_W_per_m_K": 12, "frequency_below_which_heat_is_carried_in_100_nm_grains_cm-1": {"50%": 107, "90%": 222}, "percent_of_heat_by_the_lowest_three_branches_in_100_nm_grains": 68, "lattice_thermal_diffusivity_mm2_per_s": 6.6, "isochoric_heat_capacity_MJ_per_m3_K": 3.41, "heat_carriers": {"median_free_path_nm": 73, "median_speed_km_per_s": 3.4, "median_lifetime_ps": 21, "percent_of_heat_capacity_that_carries_half_the_heat": 1.1}, "frequency_below_which_heat_is_carried_cm-1": {"50%": 81, "90%": 187}, "percent_of_heat_by_frequency_cm-1": {"0 to 25": 6, "25 to 50": 17, "50 to 75": 20, "75 to 100": 21, "100 to 125": 11, "125 to 150": 6, "150 to 175": 5, "175 to 200": 5, "200 to 225": 4, "225 to 250": 2, "over 250": 3}, "percent_of_heat_by_branch": {"1": 25, "2": 31, "3": 25, "4": 2, "5": 4, "6": 4, "7 to 42": 9}, "modes_that_carry_the_most_heat": [{"branch": 3, "at": "q = (1/9, 1/9, 1/9)", "equivalent_wavevectors": 8, "frequency_cm-1": 50, "speed_km_per_s": 6.6, "lifetime_ps": 68, "percent_of_heat": 7.0}, {"branch": 3, "at": "q = (1/3, 1/9, 1/9)", "equivalent_wavevectors": 24, "frequency_cm-1": 91, "speed_km_per_s": 6.0, "lifetime_ps": 21, "percent_of_heat": 3.9}, {"branch": 1, "at": "q = (1/3, 1/9, 1/9)", "equivalent_wavevectors": 24, "frequency_cm-1": 46, "speed_km_per_s": 3.5, "lifetime_ps": 55, "percent_of_heat": 3.4}, {"branch": 3, "at": "q = (2/9, 0, 0)", "equivalent_wavevectors": 6, "frequency_cm-1": 54, "speed_km_per_s": 6.1, "lifetime_ps": 52, "percent_of_heat": 3.3}, {"branch": 2, "at": "q = (1/3, 1/9, 1/9)", "equivalent_wavevectors": 24, "frequency_cm-1": 47, "speed_km_per_s": 3.4, "lifetime_ps": 56, "percent_of_heat": 3.2}, {"branch": 2, "at": "q = (1/9, 1/9, 1/9)", "equivalent_wavevectors": 8, "frequency_cm-1": 22, "speed_km_per_s": 3.0, "lifetime_ps": 140, "percent_of_heat": 3.0}, {"branch": 1, "at": "q = (1/9, 1/9, 1/9)", "equivalent_wavevectors": 8, "frequency_cm-1": 22, "speed_km_per_s": 3.0, "lifetime_ps": 140, "percent_of_heat": 3.0}, {"branch": 3, "at": "q = (2/9, 2/9, 0)", "equivalent_wavevectors": 12, "frequency_cm-1": 79, "speed_km_per_s": 6.2, "lifetime_ps": 26, "percent_of_heat": 2.8}], "heat_capacity_weighted_anharmonic_linewidth_percent_of_frequency": 1.1, "cubic_forces_at_classical_thermal_displacements_percent_of_harmonic": 20, "four_phonon_percent_of_heat_carrying_phonons_scattering": 6, "tunnelling_percent_of_conductivity": 2}, "ground_state": {"method": "r²SCAN", "program": "dft", "energy_above_hull_meV_per_atom": 0, "magnetic_order": "none"}, "notes_on_the_results": {"notes": ["The conductivity would be 6% higher without four-phonon scattering, and unchanged in the relaxation-time approximation.", "Our own correction for the longest sound waves, which phono3py's mesh samples poorly, gives 11% of the conductivity.", "Tunnelling isn't calculated again for the mean values without four-phonon scattering, with one isotope of each element and in grains, but is held at 0.46 W/(m K).", "By the fitted force constants, the lowest optical mode at Γ is 178 cm⁻¹, with 85% of its kinetic energy on Rh and 15% on O; and the lowest mode of the waves that double the cell, at L, is 93 cm⁻¹, moving the atoms mostly across the wavevector, with 74% of its kinetic energy on Rh and 23% on O.", "A separate calculation of its harmonic spectrum, by frozen waves, found no imaginary mode at its own wavevectors.", "The remaining notes are on the crystal's structure and ground state.", "Learned potentials relaxed some other structures of this formula and put them higher, and DFT didn't calculate them, so one may still be lower."]}, "run_times": {"this_property": ["Drawing of randomly displaced supercells: 1 s on 4 vCPUs (AMD EPYC).", "r²SCAN single point, 40 runs: from 9 s (56 atoms, 9 k-points) to 44 s (70 atoms, 3×3×3 k-mesh) on 16 vCPUs (AMD EPYC), summing to 10 min.", "r²SCAN single point, 8 runs (42 atoms, 12 k-points): 16 to 20 s each on 4 vCPUs (AMD EPYC), summing to 2.5 min.", "r²SCAN DFPT permittivity and Born charges with their ground state (14 atoms, 5×5×5 k-mesh, further k-points of its own for the field's response): 14 s on 16 vCPUs (AMD EPYC).", "phono3py and FourPhonon, phonon Boltzmann transport with three-phonon scattering and randomly sampled four-phonon processes, after a fit of force constants to given forces (14 atoms, 729 three-phonon q-points): 88 s on 16 vCPUs (AMD EPYC).", "Together these used 3.4 vCPU-hours."]}}